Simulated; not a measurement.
{"formula": "Ca4PdN", "space_group": "C2/c", "property": "orbital make-up of the electronic states", "method": {"name": "r²SCAN, with Löwdin's projections of the states", "program": "our DFT code", "known_error": "In our tests on 61 crystals, our DFT code and VASP agreed within 0.05 eV on a centre and 1 point on a share nine times in ten, but another choice of orbitals often changes a share by 10 to 60% of itself, and typically moves a centre by 0.1 eV, or by 0.3 for an early metal's d and 0.7 for a metal's p."}, "notes": ["Our DFT code projects the states on free atoms' orbitals, made orthogonal by Löwdin's method, and our own script averages over energy, so counts and shares are approximate.", "A shell's centre is the mean energy of the middle 80% of its filled states, over all its element's atoms, and its marks are the means around their 10% and 90% points. Its count includes its share of the bonds, so a formally empty shell has one too.", "What a shell has below the lowest energy that is counted, as in the 2s bands of N, O and F, is left out, so its count can be short.", "Energies are from the Fermi level, and states are counted down to −12 eV. A shell may have gaps between its marks, so its centre is a mean and needn't be a level. Weight in a distant band can pull a mark far out, and the centre too.", "Densities of states are of both spins, and are converged to about 5%, except beside narrow peaks and in dips. Those at the Fermi level are averaged over about 0.1 eV, so beside a steep edge they take in its tail.", "The empty d shell of Ca is projected on for the shares, and not for the counts.", "The d shell of Ca is wide enough to take in part of the neighbours' states, so its weight at the Fermi level can be too high."], "caution": "Some of these results are doubtful; see the notes after them.", "structure": {"cell": {"a": 8.416, "b": 14.205, "c": 6.307, "beta": 126.43}, "sites": [["Ca", "8f", 0.1399, 0.1946, 0.1503], ["Ca", "8f", 0.2348, 0.0362, 0.7097], ["Pd", "4e", 0, 0.6347, 0.25], ["N", "4e", 0, 0.0698, 0.25]], "relaxed_in": "r²SCAN", "starting_structure": "a calculated one from the Alexandria database"}, "values": {"filled_shells": {"Pd 4d": {"electrons_per_atom": 9.7, "centre_eV": -2.89, "lower_mark_eV": -3.1, "upper_mark_eV": -2.6}, "N 2p": {"electrons_per_atom": 4.9, "centre_eV": -2.44, "lower_mark_eV": -3.1, "upper_mark_eV": -1.7}}, "states_at_the_fermi_level_per_eV_per_atom": 0.4, "mean_states_per_eV_per_atom_in_ranges_from_the_fermi_level": {"−1.5 to 0 eV": 0.33, "−0.3 to 0 eV": 0.42, "0 to 0.3 eV": 0.35, "0 to 1.5 eV": 0.6}, "shares_at_the_fermi_level_percent": {"Ca 3d": 51, "N 2p": 6, "Pd 4d": 2, "the rest": 41}, "states_at_the_fermi_level_per_eV_per_atom_of_its_element": {"Ca 3d": 0.3, "Pd 4d": 0.054, "N 2p": 0.14}}, "ground_state": {"method": "r²SCAN", "program": "our DFT code", "energy_above_hull_meV_per_atom": 96, "magnetic_order": "none"}, "notes_on_the_results": {"notes": ["Within 1.5 eV of the Fermi level the density of states, per eV and atom and averaged over about 0.1 eV, is highest (1.08) at the upper end of that range. Within 1.5 eV of the Fermi level it is lowest (0.045) at the lower end of that range.", "The rest of the states lies in shells that aren't named, such as most elements' outer s, or in no orbital, as between the atoms. At the Fermi level it is so large that the named shells are a poor description. Most metals' empty p shells aren't projected on, so their neighbours' counts and shares take in part of that weight."]}, "run_times": {"this_property": ["Our DFT code, r²SCAN single point with density of states, 2 runs (12 atoms, 6×6×6 k-mesh, 12×12×12 k-mesh for the density of states): 49 to 86 s each on 16 vCPUs.", "Of these, the runs added for the analysis of the shells (methods run: r²SCAN) used 13 vCPU-minutes.", "Of these, the runs added for the analysis of the Fermi level (methods run: r²SCAN) used 23 vCPU-minutes.", "A calculation may also rest on runs that weren't added for it."]}}